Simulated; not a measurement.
{"formula": "Sr2CuGa3Sn4", "space_group": "P-4m2", "property": "orbital make-up of the electronic states", "method": {"name": "r²SCAN, with Löwdin's projections of the states", "program": "our DFT code", "known_error": "In our tests on 61 crystals, our DFT code and VASP agreed within 0.05 eV on a centre and 1 point on a share nine times in ten, but another choice of orbitals often changes a share by 10 to 60% of itself, and typically moves a centre by 0.1 eV, or by 0.3 for an early metal's d and 0.7 for a metal's p."}, "notes": ["Our DFT code projects the states on free atoms' orbitals, made orthogonal by Löwdin's method, and our own script averages over energy, so counts and shares are approximate.", "A shell's centre is the mean energy of the middle 80% of its filled states, over all its element's atoms, and its marks are the means around their 10% and 90% points. Its count includes its share of the bonds, so a formally empty shell has one too.", "Energies are from the Fermi level, and states are counted down to −12 eV, or −17 for Ga 4s, Ga 4p, Sn 5s and Sn 5p. A shell may have gaps between its marks, so its centre is a mean and needn't be a level. Weight in a distant band can pull a mark far out, and the centre too.", "Densities of states are of both spins, and are converged to about 5%, except beside narrow peaks and in dips. Those at the Fermi level are averaged over about 0.1 eV, so beside a steep edge they take in its tail.", "The rest of the states lies in shells that aren't named, such as most elements' outer s, or in no orbital, as between the atoms. Most metals' empty p shells aren't projected on, so their neighbours' counts and shares take in part of that weight.", "The empty d shell of Sr is projected on for the shares, and not for the counts.", "The d shell of Sr is wide enough to take in part of the neighbours' states, so its weight at the Fermi level can be too high.", "These states are calculated without spin–orbit coupling, which would split Sn 5p.", "The remaining notes are on the crystal's structure and ground state.", "r²SCAN puts grey tin, the reference for Sn, about 0.1 eV per atom too far below white tin, the metal (against the real difference in Mehl et al., arXiv:2010.07168). So a metal's formation energy can be about 0.1 eV too high for each Sn atom, as our fit to measured intermetallics also finds, with a wide scatter. That changes its energy above the hull only where elemental Sn is a competing phase."], "structure": {"cell": {"a": 4.866, "c": 10.658}, "sites": [["Sr", "2g", 0, 0.5, 0.2311], ["Cu", "1a", 0, 0, 0], ["Ga", "1b", 0.5, 0.5, 0], ["Ga", "2g", 0, 0.5, 0.6305], ["Sn", "1c", 0.5, 0.5, 0.5], ["Sn", "1d", 0, 0, 0.5], ["Sn", "2g", 0, 0.5, 0.8796]], "relaxed_in": "r²SCAN", "starting_structure": "a calculated one from the Alexandria database"}, "values": {"filled_shells": {"Cu 3d": {"electrons_per_atom": 9.8, "centre_eV": -2.97, "lower_mark_eV": -3.5, "upper_mark_eV": -2.3}, "Ga 4s": {"electrons_per_atom": 1.2, "centre_eV": -6.75, "lower_mark_eV": -10.1, "upper_mark_eV": -2.0}, "Ga 4p": {"electrons_per_atom": 2.3, "centre_eV": -3.81, "lower_mark_eV": -8.6, "upper_mark_eV": -0.9}, "Sn 5s": {"electrons_per_atom": 1.4, "centre_eV": -7.49, "lower_mark_eV": -10.2, "upper_mark_eV": -2.3}, "Sn 5p": {"electrons_per_atom": 2.9, "centre_eV": -3.12, "lower_mark_eV": -7.4, "upper_mark_eV": -0.7}}, "states_at_the_fermi_level_per_eV_per_atom": 0.27, "mean_states_per_eV_per_atom_in_ranges_from_the_fermi_level": {"−1.5 to 0 eV": 0.39, "−0.3 to 0 eV": 0.31, "0 to 0.3 eV": 0.28, "0 to 1.5 eV": 0.4}, "shares_at_the_fermi_level_percent": {"Sn 5p": 42, "Ga 4p": 18, "Sr 4d": 13, "Sn 5s": 8, "Ga 4s": 8, "Cu 3d": 3, "the rest": 8}, "states_at_the_fermi_level_per_eV_per_atom_of_its_element": {"Sr 4d": 0.17, "Cu 3d": 0.073, "Ga 4s": 0.069, "Ga 4p": 0.16, "Sn 5s": 0.053, "Sn 5p": 0.28}}, "ground_state": {"method": "r²SCAN", "program": "our DFT code", "energy_above_hull_meV_per_atom": 98, "magnetic_order": "none"}, "notes_on_the_results": {"notes": ["Within 1.5 eV of the Fermi level the density of states, per eV and atom and averaged over about 0.1 eV, is highest (0.52) at −1.25 eV. Within 1.5 eV of the Fermi level it is lowest (0.26) at +0.20 eV."]}, "run_times": {"this_property": ["Our DFT code, r²SCAN single point with density of states, 2 runs (10 atoms, 196 k-points, 1,372-point k-mesh for the density of states): 24 to 77 s each on 16 vCPUs.", "Of these, the runs added for the analysis of the shells (methods run: r²SCAN) used 21 vCPU-minutes.", "Of these, the runs added for the analysis of the Fermi level (methods run: r²SCAN) used 6.4 vCPU-minutes.", "A calculation may also rest on runs that weren't added for it."]}}